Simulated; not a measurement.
{"formula": "Ga2TeS2", "space_group": "Cc", "property": "orbital make-up of the electronic states", "method": {"name": "r²SCAN+rVV10, with Löwdin's projections of the states", "program": "our DFT code", "known_error": "In our tests on 61 crystals, our DFT code and VASP agreed within 0.05 eV on a centre and 1 point on a share nine times in ten, but another choice of orbitals often changes a share by 10 to 60% of itself, and typically moves a centre by 0.1 eV, or by 0.3 for an early metal's d and 0.7 for a metal's p."}, "notes": ["Our DFT code projects the states on free atoms' orbitals, made orthogonal by Löwdin's method, and our own script averages over energy, so counts and shares are approximate.", "A shell's centre is the mean energy of the middle 80% of its filled states, over all its element's atoms, and its marks are the means around their 10% and 90% points. Its count includes its share of the bonds, so a formally empty shell has one too.", "Energies are from the valence-band top, and states are counted down to −17 eV. A shell may have gaps between its marks, so its centre is a mean and needn't be a level. Weight in a distant band can pull a mark far out, and the centre too.", "The shares of the highest filled and the lowest empty state are means over any states that are degenerate with them. Those within 0.3 eV can differ, since a flatter band nearby can outweigh that state.", "The rest of the states lies in shells that aren't named, such as most elements' outer s, or in no orbital, as between the atoms.", "These states are calculated without spin–orbit coupling, which would split Te 5p.", "The remaining notes are on the crystal's structure and ground state.", "The gap in r²SCAN+rVV10 is typically 20 to 30% too narrow, by our tests.", "With spin–orbit coupling a gap in r²SCAN+rVV10 is usually too narrow, so it needn't be nearer the real one than the gap without."], "caution": "The crystal's structure or ground state is in some doubt; see the notes after the results.", "structure": {"cell": {"a": 11.956, "b": 6.483, "c": 7.385, "beta": 119.77}, "sites": [["Ga", "4a", 0, 0.0707, 0], ["Ga", "4a", 0.1481, 0.4065, 0.4809], ["Te", "4a", 0.3529, 0.3598, 0.0979], ["S", "4a", 0.0313, 0.4126, 0.1149], ["S", "4a", 0.1877, 0.0886, 0.6061]], "relaxed_in": "r²SCAN+rVV10", "starting_structure": "a calculated one from the Open Quantum Materials Database"}, "values": {"filled_shells": {"Ga 4s": {"electrons_per_atom": 1.0, "centre_eV": -7.32, "lower_mark_eV": -13.1, "upper_mark_eV": -4.0}, "Ga 4p": {"electrons_per_atom": 1.7, "centre_eV": null, "lower_mark_eV": null, "upper_mark_eV": -1.5}, "Te 5s": {"electrons_per_atom": 1.7, "centre_eV": -10.65, "lower_mark_eV": -12.0, "upper_mark_eV": -4.9}, "Te 5p": {"electrons_per_atom": 4.1, "centre_eV": -2.38, "lower_mark_eV": -5.6, "upper_mark_eV": -0.6}, "S 3p": {"electrons_per_atom": 4.6, "centre_eV": -2.73, "lower_mark_eV": -6.0, "upper_mark_eV": -0.7}}, "shares_within_0.3_eV_of_the_valence_band_top_percent": {"S 3p": 59, "Te 5p": 34, "Ga 4p": 3, "Te 5s": 1, "the rest": 2}, "shares_within_0.3_eV_of_the_conduction_band_bottom_percent": {"Ga 4s": 33, "Ga 4p": 21, "S 3p": 16, "Te 5p": 11, "Te 5s": 2, "the rest": 17}, "shares_of_the_highest_filled_state_percent": {"S 3p": 66, "Te 5p": 28, "Ga 4p": 3, "the rest": 2}, "shares_of_the_lowest_empty_state_percent": {"Ga 4s": 45, "S 3p": 16, "Te 5p": 9, "Ga 4p": 8, "Te 5s": 4, "the rest": 17}}, "ground_state": {"method": "r²SCAN+rVV10", "program": "our DFT code", "energy_above_hull_meV_per_atom": 58, "magnetic_order": "none"}, "notes_on_the_results": {"notes": ["Part of Ga 4p lies far down, among the s bands, which pull its lower mark down to −12.8 eV, and can pull its centre too, which comes out at −5.51 eV, so neither is given as a value.", "The remaining notes are on the crystal's structure and ground state.", "The crystal lies 58 meV per atom above another structure of this formula, one from the Materials Project in space group I4_1md."]}, "run_times": {"this_property": ["Our DFT code, r²SCAN+rVV10 single point with density of states (10 atoms, 100 k-points, 1,089-point k-mesh for the density of states): 62 s on 16 vCPUs (AMD EPYC)."]}}